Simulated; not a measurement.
{"formula": "FeNi3", "space_group": "Pm-3m", "property": "dilute substitutional solute", "of": {"solute": "Mo"}, "method": {"name": "r²SCAN supercell, relaxed in a fixed cell and corrected for its strain", "program": "dft", "known_error": "In pure non-magnetic metals, plain r²SCAN missed 22 measured heats of solution by 0.13 eV on average and up to 0.5, 32 changes of volume by 0.6 Å³ and up to 3.8, with transition metals' the worst, and 18 bindings with a vacancy by 0.07 eV and up to 0.2, and all three heats at saturation were 0.3 to 0.7 eV too high; no compound was checked; no magnet was checked in this functional."}, "notes": ["Those differ slightly, which adds to the error of any difference between the runs, and can by itself fail a check.", "One atom of Mo took the place of one of Fe or Ni in a ferromagnetic supercell of 64 atoms that repeats every 9.9 Å, and the atoms were relaxed in the fixed cell. Each of two unlike sites was calculated.", "No site between the atoms was calculated. Each relaxation kept its starting symmetry, so a lower form with less would have been missed. Zero-point motion and the entropy of vibrations are left out.", "The remaining notes are on the crystal's structure and ground state.", "r²SCAN can give a metal moments that are too large, or that the real one lacks, and can choose the wrong order."], "values": {"replaces": "Fe", "heat_of_solution_from_its_element_eV": 0.46, "chemical_potential_of_the_replaced_atom_for_that_heat_from_its_element_eV": -0.51, "heat_of_solution_at_saturation_eV": 0.66, "change_of_volume_Å3_per_solute_atom": 3.5, "solute_moment_μB": 0.2}, "structure": {"cell": {"a": 3.514}, "sites": [["Fe", "1a", 0, 0, 0], ["Ni", "3c", 0, 0.5, 0.5]], "relaxed_in": "r²SCAN", "starting_structure": "a measured one from the Crystallography Open Database"}, "ground_state": {"method": "r²SCAN", "program": "dft", "energy_above_hull_meV_per_atom": 0, "magnetic_order": "ferromagnetic"}, "notes_on_the_results": {"notes": ["Its heat of solution on Fe is 0.46 eV, counted from bcc Mo (space group Im-3m). That is for the growth of the host that favours the solute most, with a chemical potential, counted from the element at 0 K, of −0.51 eV for Fe, in equilibrium with solid FeNi₈ from Alexandria. It would be 1.20 eV on Ni, in the growth that favours each. At saturation the heat on Fe is 0.66 eV, with chemical potentials, counted from the elements at 0 K, of −0.20 eV for Mo and −0.51 eV for Fe, in equilibrium with solid MoNi₃ from the Materials Project. The higher that is, the less dissolves.", "Relaxing moves the nearest atoms: 12 Ni by 0.02 Å outwards on average. By the cell's stress and the host's bulk modulus, each atom of Mo would swell the crystal by 3.5 Å³, or 32% of a mean atom's volume. The Mo has a moment of 0.19 μB, along the host's. It changes the crystal's net moment by −5.02 μB."]}, "run_times": {"this_property": ["Choice of a supercell: 2 s on 16 vCPUs (Intel Xeon).", "r²SCAN single point, 3 runs (4 atoms, 3,456 k-points, spin-polarised): 9 to 12 s each on 4 vCPUs (AMD EPYC), summing to 31 s.", "r²SCAN single point, 5 runs (64 atoms, spin-polarised): from 31 s (3×3×3 k-mesh) to 3.5 min (6×6×6 k-mesh) on 16 vCPUs (AMD EPYC), summing to 7.5 min.", "r²SCAN relaxation in a fixed cell, 4 runs (64 atoms, 3×3×3 k-mesh, spin-polarised, 4 steps): 31 to 58 s each on 16 vCPUs (AMD EPYC), summing to 3.2 min.", "r²SCAN single point (64 atoms, 3×3×3 k-mesh, spin-polarised): 3.0 min on 16 vCPUs (AMD EPYC).", "Together these used 3.7 vCPU-hours.", "Its runs, timed or not, include those on the perfect crystal, but not any shared ones behind its elements' energies and its competing phases."]}}